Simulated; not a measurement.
{"formula": "ZrMo2", "space_group": "Fd-3m", "property": "the elastic constants, and the bulk, shear and Young's moduli", "method": {"name": "small strains, starting from the crystal as relaxed in RPBE", "program": "our DFT code", "run_in": "RPBE", "as_run": ["Our DFT code strained the relaxed crystal, in RPBE."], "in_general": "The cell is strained slightly along each independent direction, its atoms are relaxed, and the elastic constants are read from the stresses, in the ground state's own method and magnetic order. The moduli are Hill's means for a dense polycrystal at 0 K. They say how a perfect crystal gives at first, and nothing of when it yields or breaks. Our DFT code, VASP or ABINIT gives the forces and stresses, and our own scripts fit the constants to them. Outside our DFT code they also relax the atoms, and they correct VASP's stress for its cutoff."}, "notes": ["Our DFT code strained the relaxed crystal, in RPBE."], "structure": {"origin_choice": 2, "cell": {"a": 7.653}, "sites": [["Zr", "8a", 0.125, 0.125, 0.125], ["Mo", "16d", 0.5, 0.5, 0.5]], "relaxed_in": "RPBE", "starting_structure": "a measured one from the Crystallography Open Database"}, "values": {"bulk_modulus_in_GPa": 181, "shear_modulus_in_GPa": 57, "Young's_modulus_in_GPa": 155}, "notes_on_the_results": {"notes": ["Elastic constants in GPa (atoms relaxed under strains of about 2%): C₁₁ = 246, C₁₂ = 148, C₄₄ = 63.1.", "A polycrystal, by Hill's mean: bulk modulus 181 GPa, shear modulus 57.2 GPa, Young's modulus 155 GPa, Poisson's ratio 0.36."]}, "run_times": {"this_calculation": ["Our DFT code, RPBE relaxation in a fixed cell for the elastic constants, 2 runs (6 atoms, 13×13×13 k-mesh, 3 steps): 9 to 10 s each on 16 vCPUs (AMD EPYC)."]}}